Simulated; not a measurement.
{"material": "amorphous Si₉₂Ca₈ oxynitride with 76% N", "nominal_atomic_percent": {"Ca": 3.35, "N": 44.22, "O": 13.96, "Si": 38.47}, "how_its_cells_were_made": "The learned potential PET-MAD-S 1.6 cooled 6 melts of about 101 atoms (starting temperature 3600 to 4200 K) at 78 to 92 K/ps, with its pressure corrected to DFT's, to 45% of their starting temperature, and then to 300 K in a few ps. VASP, in r²SCAN+rVV10 without spin, then relaxed each glass's atoms and volume at 0 K. Springs kept the hot anions from pairing. So fast a quench leaves more disorder than a real glass has, and the composition may really crystallise or unmix.", "cells": 6, "density": {"method": "The volume that VASP's r²SCAN+rVV10 gave after the learned potential's quench.", "known_error": "It was 4% from the measured density (root mean square) in 45 oxide glasses and dense films.", "g_per_cm3": 2.95}, "thermal_conductivity": {"method": "Calculated by the harmonic theory of Allen and Feldman, in r²SCAN+rVV10 without spin, by our plane-wave PAW DFT code. That relaxed each cell's atoms again at its volume, to 0.003 eV/Å, and found its force constants by perturbation theory, at 500 eV and Γ. They were interpolated to 4×4×4 wavevectors, with the long-ranged forces of the Born charges. A mode's diffusivity sums its couplings to the others by the heat flux, and we gave that sum's delta function a Gaussian's standard deviation of 1.7 to 1.8 meV, which is four spacings of the lower half of the modes. The modes have Bose–Einstein statistics, and the structure is frozen at every temperature. Anharmonicity, the long free paths of sound waves, any electrons' heat and a film's interfaces are left out.", "known_error": "It usually reads low, and it failed its check on films. For about 55 bulk oxide glasses at room temperature, it gave a median 0.8 of the measured value, and 0.65 to 1.1 for eight in ten. About a quarter of those were measured as diffusivities, which we multiplied by our own heat capacities. For 19 oxide and nitride films the median was 0.8 too, but that range was 0.5 to 1.6, and it predicted the changes between one laboratory's films no better than assuming none. In–Zn and In–Ga–Zn oxides read 0.45 to 0.75, and no oxide of Hf or Zr could be checked. Other temperatures are nearly unchecked, and the cold values can be much lower still, as Si₃N₄'s was at 100 K.", "numerical_tests": "In tests on three to fourteen oxide cells each, other k-points, a higher cutoff or HSE06 moved the value at 300 K by under 2%. Twice the atoms moved Al₂O₃'s by 2%, and SiO₂'s by −1 ± 8%. VASP's force constants, with our own sum, agreed within 3% in two cells.", "cautions": ["Some of these results are doubtful; see the notes after them."], "at_300_k_w_per_m_k": 1.22, "its_standard_error_over_the_cells": 0.02, "by_cell_at_300_k_w_per_m_k": {"1": 1.15, "2": 1.16, "3": 1.28, "4": 1.25, "5": 1.18, "6": 1.28}, "thermal_diffusivity_at_300_k_mm2_per_s": 0.595, "by_temperature_w_per_m_k": {"100 K": 0.451, "150 K": 0.725, "200 K": 0.937, "250 K": 1.1, "300 K": 1.22, "400 K": 1.38, "500 K": 1.48, "600 K": 1.54}, "notes_on_the_results": {"cautions": ["In cells 1, 3, 4 and 6, halving or doubling the Gaussian changes the value at 100 K by 10 to 14%."]}}, "minimum_thermal_conductivity": {"method": "Cahill and Pohl's formula, for comparison, with the speeds of sound from Voigt's averages of VASP's r²SCAN+rVV10 elastic constants. For those a learned potential proposed how the ions follow a strain.", "known_error": "For about 75 oxides and nitrides, the value at 300 K was a median 1.0 times the measured one, and 0.7 to 1.6 for eight in ten. Such cells' Young's moduli average about a fifth under the measured ones, so the speeds are probably a tenth low.", "longitudinal_and_transverse_speeds_km_per_s": [8.91, 5.17], "at_300_k_w_per_m_k": 1.5, "at_high_temperature_w_per_m_k": 2.1}, "thermodynamics": {"method": "Our harmonic sums over the same r²SCAN+rVV10 modes of our DFT code, at constant volume.", "known_error": "They weren't checked against measurements. They leave out anharmonicity, expansion, the glass transition and the configurational entropy.", "heat_capacity_j_per_g_k": {"100 K": 0.186, "150 K": 0.336, "200 K": 0.473, "250 K": 0.593, "300 K": 0.694, "400 K": 0.845, "500 K": 0.945, "600 K": 1.01}, "vibrational_entropy_at_300_k_j_per_k_and_mole_of_atoms": 11.3, "zero_point_energy_mev_per_atom": 107.0}, "vibrations": {"method": "Our sums over the same harmonic r²SCAN+rVV10 modes and Allen–Feldman diffusivities of our DFT code, with the cells pooled. A participation ratio is 1 where all atoms share a mode's energy equally.", "known_error": "They weren't checked against measurements. In four cells of various glasses, VASP's wavenumbers agreed within about 5 cm⁻¹ (root mean square). So small a cell describes the lowest band poorly, and overstates a localised mode's participation ratio.", "columns": ["per cent of the modes", "their mean diffusivity in mm²/s", "per cent of the conductivity at 300 K", "their mean participation ratio at Γ", "per cent of the infrared intensity at Γ, by the Born charges of every cell"], "by_wavenumber_per_cm": {"0 to 100": [1.8, 1.453, 7.7, 0.08, 0.2], "100 to 200": [8.6, 0.83, 20.0, 0.34, 1.1], "200 to 300": [11.9, 0.731, 22.7, 0.46, 1.5], "300 to 400": [13.3, 0.643, 20.0, 0.49, 3.6], "400 to 500": [12.3, 0.522, 13.0, 0.46, 7.1], "500 to 600": [8.3, 0.457, 6.5, 0.43, 6.3], "600 to 700": [8.1, 0.365, 4.1, 0.37, 6.7], "700 to 800": [8.4, 0.228, 2.1, 0.29, 15.1], "800 to 900": [8.8, 0.219, 1.6, 0.24, 23.3], "900 to 1000": [8.0, 0.247, 1.3, 0.22, 17.9], "1000 to 1100": [5.4, 0.255, 0.7, 0.17, 9.1], "1100 to 1200": [3.5, 0.19, 0.3, 0.09, 5.1], "1200 to 1300": [1.6, 0.071, 0.0, 0.03, 2.6], "1300 to 1400": [0.1, 0.106, 0.0, 0.02, 0.2], "1400 to 1500": [0.1, 0.034, 0.0, 0.02, 0.2]}}, "dielectric_response": {"method": "Perturbation theory in r²SCAN+rVV10 by our DFT code, on a shifted 2×2×2 mesh, with the ions' part from the harmonic modes at Γ. One soft mode can dominate that part in a cell, so these are medians over every cell.", "known_error": "These weren't themselves checked against measurements. In 356 oxide cells both constants were a median 2% above those of a method in VASP, whose static constant erred by about 25% against measured oxides. That one was 1.6 to 1.8 times too high for five of nine films with much La or Zr, and only 0.4 to 0.6 of the four highest measured constants, those of Nb₂O₅, SrTa₂O₆, LaLuO₃ and a bismuth borate.", "electronic_dielectric_constant": 3.71, "static_dielectric_constant": 8.7, "mean_born_charges_e": {"Ca": 2.46, "N": -2.36, "O": -2.01, "Si": 3.23}}, "run_times": ["r²SCAN+rVV10 relaxation, perturbation theory with a field and Allen–Feldman sums in our DFT code, 6 runs (96 to 103 atoms): 343 to 420 s each on 16 vCPUs (AMD EPYC)."]}